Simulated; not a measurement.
{"formula": "Ni4PdPt3", "space_group": "P4/mmm", "property": "relaxed structure and formation energy", "method": {"name": "r²SCAN", "program": "dft", "known_error": "On magnetic metals in our tests, it missed measured formation enthalpies by 0.08 eV per atom and volumes by 2% on average. Its competing phases and elements may have used any of our builds. Put on one zero, their energies agreed within 0.13 meV per atom in nine of ten, but about one magnetic run in fifty ended in another state."}, "notes": ["A learned potential took the relaxation's first steps, and DFT finished it. No distortion of lower symmetry was looked for, except any that an order of spins or orbitals brings, so the crystal may be unstable against one.", "The values with spin–orbit coupling rest on a further run, with no atom moved and the spins started along c. All the others leave it out.", "The hull is built from a list of measured and predicted phases of these elements, in the same method. Most of those were relaxed by a learned potential and then loosely by DFT, which in a few left the potential's cell as it was.", "In our tests the cohesive energies of 22 transition metals missed by 0.4 eV per atom on average, and a compound carries its elements' errors in proportion.", "The states at the Fermi level are averaged over about 0.1 eV.", "A label such as Ni1 counts that element's sites, in the structure's order.", "The formation energy is relative to ferromagnetic fcc Ni, fcc Pd (ferromagnetic in r²SCAN, unlike the real metal; the moments lower that metal by about 10 meV per Pd atom) and fcc Pt.", "Our list of phases has no other structure of this formula, so none was compared.", "r²SCAN can give a metal moments that are too large, or that the real one lacks, and can choose the wrong order."], "structure": {"cell": {"a": 3.105, "c": 10.883}, "sites": [["Ni", "2g", 0, 0, 0.1264], ["Ni", "2g", 0, 0, 0.3749], ["Pd", "1c", 0.5, 0.5, 0], ["Pt", "1d", 0.5, 0.5, 0.5], ["Pt", "2h", 0.5, 0.5, 0.2496]], "relaxed_in": "r²SCAN", "before_relaxation": {"source": "a calculated one from the Alexandria database", "space_group": "P4/mmm", "cell": {"a": 3.133, "c": 10.966}, "sites": [["Ni", "2g", 0, 0, 0.127], ["Ni", "2g", 0, 0, 0.3747], ["Pd", "1c", 0.5, 0.5, 0], ["Pt", "1d", 0.5, 0.5, 0.5], ["Pt", "2h", 0.5, 0.5, 0.2501]]}}, "values": {"formation_energy_eV_per_atom": -0.033, "energy_above_hull_meV_per_atom": 74, "cohesive_energy_eV_per_atom": 5.0, "band_gap_eV": 0.0, "states_at_fermi_level_per_eV_per_atom": 0.89, "unenhanced_sommerfeld_coefficient_mJ_per_K2_per_mol_of_atoms": 2.11, "density_g_per_cm3": 14.67, "volume_Å3_per_atom": 13.11, "magnetic_order": "ferromagnetic", "kind_of_order_is_decided_in_this_method": true, "net_moment_μB_per_formula_unit": 4.83, "formation_energy_with_spin_orbit_eV_per_atom": -0.026, "band_gap_with_spin_orbit_eV": 0.0, "states_at_fermi_level_with_spin_orbit_per_eV_per_atom": 0.87, "dimensions_of_bonding": 3, "is_polar": false, "nearest_neighbours_Å": {"Ni–Pt": 2.57, "Ni–Pd": 2.59}, "neighbours": {"Ni1": "4 Pt at 2.57 Å, 4 Pd at 2.59 Å and 2 Ni at 2.70 and 2.75 Å", "Ni2": "8 Pt at 2.58 Å and 2 Ni at 2.70 and 2.72 Å", "Pd": "8 Ni at 2.59 Å and 2 Pt at 2.72 Å", "Pt1": "8 Ni at 2.58 Å and 2 Pt at 2.72 Å", "Pt2": "8 Ni (4 at 2.57 and 4 at 2.58 Å), 1 Pd at 2.72 Å and 1 Pt at 2.72 Å"}, "shortest_distances_of_other_pairs_Å": {"Pd–Pd": 3.1}, "lowest_mixture_of_other_formulas": [{"formula": "NiPt", "space_group": "P4/mmm", "share_of_atoms": 0.667, "formation_energy_eV_per_atom": -0.132, "structure_is_from": "the Materials Project"}, {"formula": "NiPd3", "space_group": "P4/mmm", "share_of_atoms": 0.167, "formation_energy_eV_per_atom": -0.023, "structure_is_by_analogy": true}, {"formula": "Ni3Pt", "space_group": "Pm-3m", "share_of_atoms": 0.167, "formation_energy_eV_per_atom": -0.09, "structure_is_from": "the Materials Project"}], "energy_above_that_mixture_meV_per_atom": 74}, "run_times": {"relaxation_and_ground_state": ["The learned potential PET-OMat, first guess at the structure, which DFT may not use (8 atoms): 16 s on 4 vCPUs (Intel Xeon).", "r²SCAN single point, 36 runs: from 7 s (8 atoms, 288 k-points, light settings) to 3.2 min (16 atoms, 144 k-points, spin-polarised, light settings) on 4 vCPUs (Intel Xeon), summing to 28 min.", "r²SCAN single point, 8 runs (16 atoms, 144 k-points, spin-polarised, light settings): 8 to 14 s each on 16 vCPUs, summing to 90 s.", "r²SCAN relaxation, 2 runs (8 atoms, spin-polarised): 9 s (392 k-points, 5 steps) and 15 s (864 k-points, 4 steps) on 16 vCPUs (AMD EPYC).", "r²SCAN single point, with its SCF unconverged (16 atoms, 144 k-points, spin-polarised, light settings): 4.5 min on 4 vCPUs (Intel Xeon).", "r²SCAN single point (16 atoms, 144 k-points, spin-polarised, light settings): 3.5 min on 16 vCPUs (Intel Xeon).", "r²SCAN single point with band energies (8 atoms, 864 k-points, bands at 207 k-points, spin-polarised): 28 s on 16 vCPUs (Intel Xeon).", "r²SCAN single point with density of states (8 atoms, 200 k-points, 1,600-point k-mesh for the density of states, spin-polarised): 14 s on 16 vCPUs (Intel Xeon).", "r²SCAN+SOC single point with density of states (8 atoms, 200 k-points, 1,600-point k-mesh for the density of states): 21 s on 16 vCPUs (AMD EPYC).", "Together these used 3.9 vCPU-hours."]}}